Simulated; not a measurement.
{"formula": "Y4GeO8", "space_group": "Pnma", "property": "point defect", "of": {"defect": "Sb on Ge's site"}, "method": {"name": "DD-RSH-CAM supercell at one k-point, with the atoms held where r²SCAN left them after a search in PBEsol, and corrected for its size", "program": "VASP 6.6.1, with our DFT code for the band gap and the permittivities, and pydefect 0.10.1 for the correction", "known_error": "Seventeen donors' levels were 0.19 eV from measured ones on average, but the six deeper than 0.1 eV were 0.4 off and the worst 1.7."}, "notes": ["Charges from +1 to −1 were calculated, in a supercell of 104 atoms whose images lie 8.9 Å apart. There, at one mean-value k-point, away from Γ, VASP relaxed eleven defect structures with PBEsol, and then, with r²SCAN, the best at each charge that the defect held. A relaxation stops, often at its first step in the second functional, once it is predicted to gain under 4 meV more in the first or 8 meV in the second, and that gain is counted. One that runs out of steps may have up to 50 meV left. The size correction (after Kumagai and Oba) uses a static permittivity of 11.3 to 15.3 by axis.", "VASP then ran DD-RSH-CAM on four of the defect's structures and on the perfect cell, with the atoms held. Those are the states that were stable in r²SCAN or might become so, and the hybrid hasn't tested any other charge. The valence-band top is the perfect cell's highest level, moved by r²SCAN's step from its k-point to the true top, and the gap of 6.4 eV is DD-RSH-CAM's by our DFT code. DD-RSH-CAM's share of exact exchange falls from 100% at short range to 27% at long range, which is the inverse of the crystal's electronic permittivity, and is half way between at 0.3 Å.", "The exact exchange is cut off at 6.9 Å, the radius of a sphere of the supercell's volume, but the nearest images lie only 8.9 Å apart. A bond's or an ion's electrons spread over an Å or two, so they partly exchange with their own copies, which lowers the valence band, and can put a level in DD-RSH-CAM too high in the gap by perhaps 0.2 eV.", "The remaining notes are on the crystal's structure and ground state.", "The gap in r²SCAN is typically 20 to 30% too narrow, by our tests."], "caution": "Some of these results are doubtful; see the notes after them.", "values": {"stable_charges": null, "transition_levels": null}, "structure": {"cell": {"a": 18.201, "b": 7.098, "c": 5.438}, "sites": [["Y", "4c", 0.0202, 0.25, 0.0251], ["Y", "4c", 0.2157, 0.25, 0.0289], ["Y", "8d", 0.0975, 0.0067, 0.531], ["Ge", "4c", 0.3205, 0.25, 0.491], ["O", "4c", 0.1215, 0.25, 0.2767], ["O", "4c", 0.1214, 0.25, 0.7764], ["O", "4c", 0.3356, 0.25, 0.8132], ["O", "4c", 0.4016, 0.25, 0.3114], ["O", "8d", 0.0095, 0.5258, 0.2575], ["O", "8d", 0.2261, 0.5557, 0.8645]], "relaxed_in": "r²SCAN", "starting_structure": "a guess, made by putting other elements into another crystal's structure, and relaxing or resizing it with learned potentials"}, "ground_state": {"method": "r²SCAN", "program": "our DFT code", "energy_above_hull_meV_per_atom": 0, "magnetic_order": "none"}, "notes_on_the_results": {"notes": ["Its levels in DD-RSH-CAM aren't settled, since the exact exchange reaches too far for a supercell of this shape.", "Counting from the valence-band top, the study from r²SCAN's energies, in HSE06's gap of 5.0 eV, has (+1/0) unsettled at 2.14 eV; (0/−1) at 2.35 eV. That puts (0/−1) 2.65 eV below HSE06's conduction-band bottom. That study's energy at a charge of 0 isn't plain r²SCAN's, whose self-interaction tends to spread a carrier. The trapped hole's energy is taken from its orbital, as calculated in the same structure without that carrier.", "These further numbers aren't settled. By DD-RSH-CAM's own states, at +1, 0 and −1, (+1/0) lies 2.94 eV below the conduction-band bottom, and (0/−1) lies 2.89 eV below the conduction-band bottom."]}, "run_times": {"this_property": ["Our DFT code, r²SCAN DFPT permittivity and Born charges with their ground state (52 atoms, 16 k-points, further k-points of its own for the field's response): 83 s on 16 vCPUs (AMD EPYC).", "Our DFT code, RPA@r²SCAN dielectric matrix at one q-point with its ground state (52 atoms, 2 k-points, 2,931 empty bands, 100 eV screening cutoff): 5.6 min on 16 vCPUs (Intel Xeon).", "Our DFT code, DD-RSH-CAM single point (52 atoms, 12 k-points): 1.9 min on 32 vCPUs (AMD EPYC).", "Our DFT code, DD-RSH-CAM's screened stand-in single point with band energies (52 atoms, 12 k-points, bands at 1 k-point): 6.2 min on 32 vCPUs (Intel Xeon).", "Our DFT code, r²SCAN single point (52 atoms, 16 k-points): 28 s on 4 vCPUs (Intel Xeon).", "Our DFT code, HSE06 single point with band energies (52 atoms, 12 k-points, bands at 1 k-point): 2.0 min on 32 vCPUs (AMD EPYC).", "Our DFT code, r²SCAN single point with band energies (52 atoms, 24 k-points, bands at 4 k-points): 14 s on 16 vCPUs (AMD EPYC).", "Our DFT code, r²SCAN DFPT Γ-point phonons, permittivity and Born charges with their ground state (52 atoms, 16 k-points, further k-points of its own for the field's response): 5.3 min on 16 vCPUs (Intel Xeon).", "pydefect, finite-size charge corrections, 19 runs: 2 to 7 s each on 4 vCPUs, summing to 57 s.", "Its runs, timed or not, include those on the perfect crystal, and the semilocal search for the defect's structures."]}}